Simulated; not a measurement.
{"property": "adsorption energy", "adsorbate": "SiHMe3", "adsorbate_name": "trimethylsilane", "adsorbate_formula": "C3H10Si", "surface": "a free monolayer of WSe₂", "series": ["Adsorption of trimethylsilyl compounds, Me3SiX, on a free monolayer of WSe₂, changing the group X", "Adsorption of the methylsilanes on a free monolayer of WSe₂, changing the number of methyl groups", "Adsorption of SiHMe3 on layered materials, changing the material"], "definition": "The energy of the slab with one adsorbate, less those of the relaxed clean slab and the free adsorbate, so that a negative one means binding. It has no zero-point, thermal or spin–orbit term.", "method": "Plane-wave PAW DFT, with a dipole correction and Gaussian smearing of 0.01 eV, extrapolated to none. r²SCAN+rVV10 relaxed the slabs at a cutoff of 570 eV with a shifted 2×2 mesh. rev-vdW-DF2, RPBE-D3, HSE06-D3 and ωB97M-V are self-consistent single points on those structures, at 510 eV (570 for ωB97M-V). D3 is the dftd3 library's, with zero damping for RPBE and Becke–Johnson damping for HSE06. The free adsorbate is in a box, at Γ, relaxed from a conformer that the learned potential OrbMol chose. The DFT code's cutoffs are the middle of a smooth edge, and its single points have its search for lower electronic states. The slab's runs have no spin, and that with the adsorbate was tested for a magnetic state.", "slab": "The sheet has the bulk crystal's lattice, and one atom is held so that it can't drift. Its cell has 32 Se and 16 W, and one adsorbate on one side, which is 0.66 per nm².", "search": "The learned potential PET-MAD with D3 and another learned potential proposed poses from 240 starts and 48 further moves. DFT took a few steps in 10 trials, and went on to relax 4. The search was for the whole molecule, and didn't look for its reactions, whose products may lie much lower. Starts were put in contact, so a barrier may lie between the gas and a structure here.", "known_errors": "Against 9 measured energies of hydrocarbons, N₂ and CO on graphite or graphene, r²SCAN+rVV10 passed our check. It missed them by 0.01 eV on average (3% of their mean), and changes between like cases by 0.02 eV (7%). The other methods' errors in the energies were 6% in rev-vdW-DF2 and 6% in RPBE-D3. None of those adsorbates had Si, so this case counts as unchecked. In 76 adsorptions of molecules on silicon and, less often, its oxide and nitride, mostly weak ones, the mean differences from our values corrected to CCSD(T) were 8% (0.05 eV) for r²SCAN+rVV10, 10% for rev-vdW-DF2, 12% for ωB97M-V, 15% for RPBE-D3 and 17% for HSE06-D3. In 70 random cases, two searches that were at least as thorough as this one differed by over 0.05 eV in five (by up to 1.2 eV, or about 50%), and in a sixth only one of them found a minimum with the molecule whole. So a lower structure is missed in a few per cent or more. In 25 cases, 1.3 to 2 times the area moved the energy by 0.02 eV on average (1%), and 0.19 at most. In 27 cases on nine crystalline faces, a slab half as thick again moved it by 0.01 eV on average (1%) and 0.08 at most, but on rutile TiO₂(110) the thickness moved it by up to 0.3 eV (12%).", "adsorption_energy_eV": {"r²SCAN+rVV10": -0.33, "rev-vdW-DF2": -0.32, "RPBE-D3": -0.44, "HSE06-D3": -0.57, "ωB97M-V": -0.42}, "agreement": "The 5 functionals agree on the sign. They span 0.25 eV, or 76% of r²SCAN+rVV10's value.", "in_r²SCAN+rVV10": {"geometry": {"about": "A bond here is a distance within 0.4 Å of the sum of two covalent radii, or 0.3 Å with H.", "binding": "No atom of it is within bonding distance of the surface, and it has no ordinary hydrogen bond.", "pair_that_comes_nearest_to_a_bond_ang": {"adsorbate H to surface Se": 3.07}, "height_of_its_lowest_C_over_the_outermost_Se_ang": 3.53, "largest_move_in_the_slab_but_for_H_ang": {"Se": 0.0}, "shortest_distance_to_its_periodic_images_ang": 8.31}, "parts_of_the_energy_eV": {"straining_the_slab": 0.0, "straining_the_adsorbate": 0.0, "joining_the_two_in_those_shapes": -0.33}, "rVV10's_term_within_the_whole_eV": -0.27, "bader_charges_e": {"net_on_the_adsorbate's_atoms": -0.02}, "dipole_of_the_free_adsorbate_debye": 0.62, "shift_of_the_vacuum_level_on_adsorption_eV": 0.1, "structure": {"about": "In Å, from the slab's nearest atom, with z along the outward normal.", "cell_ang": [[13.2, 0.0, 0.0], [-6.6, 11.431, 0.0], [0.0, 0.0, 24.0]], "adsorbate": ["Si -0.05 1.88 4.16", "H -0.07 1.86 5.65", "C -1.57 0.99 3.53", "H -1.60 -0.05 3.86", "H -1.59 0.99 2.44", "H -2.49 1.48 3.87", "C 1.50 1.00 3.57", "H 1.52 -0.04 3.89", "H 2.40 1.49 3.94", "H 1.55 1.01 2.47", "C -0.05 3.66 3.57", "H 0.82 4.20 3.95", "H -0.02 3.70 2.48", "H -0.94 4.19 3.90"], "nearest_atoms_of_the_slab": ["Se 0.00 0.00 0.00", "Se -1.65 2.86 0.00", "Se 1.65 2.86 0.00", "Se -3.30 0.00 0.00", "Se 3.30 0.00 0.00", "Se 0.00 5.72 0.00", "W -1.65 0.96 -1.66", "W 1.65 0.96 -1.66", "W 0.00 3.81 -1.66", "Se -1.65 -2.85 0.00"]}}, "orbital_levels_from_the_vacuum_eV": {"about": "A thin slab's edges differ from a thick crystal's, and may be those of either face. An empty level within 1.2 eV of the vacuum is left out.", "r²SCAN+rVV10": {"clean_slab_over_the_whole_zone": {"highest_filled": -5.35, "lowest_empty": -3.65}, "free_adsorbate": {"highest_filled": -7.49}, "clean_slab_on_the_mesh": {"highest_filled": -5.4, "lowest_empty": -3.58}, "with_the_adsorbate_on_the_mesh": {"highest_filled": -5.51, "lowest_empty": -3.68, "shares_of_those_on_the_adsorbate": [0.0, 0.0]}}, "HSE06": {"clean_slab_over_the_whole_zone": {"highest_filled": -5.48, "lowest_empty": -3.44}, "free_adsorbate": {"highest_filled": -8.15}, "clean_slab_on_the_mesh": {"highest_filled": -5.54, "lowest_empty": -3.36}, "with_the_adsorbate_on_the_mesh": {"highest_filled": -5.65, "lowest_empty": -3.47, "shares_of_those_on_the_adsorbate": [0.0, 0.0]}}}, "runs_below": "They are those on the slab with its adsorbate, and any that ran out of memory. The references' had like inputs, and are left out with their warnings. The first steps were stopped after six on purpose, which the DFT code can call a failure.", "run_times": ["relaxations with a learned potential, and not DFT (62 atoms): 21 s on one shared H100.", "search for poses with the learned potential PET-MAD-S 1.6.0 and D3 (62 atoms): 463 s on 16 vCPUs (AMD EPYC).", "r²SCAN+rVV10 first steps from several poses in the DFT code, 3 runs (62 atoms): 432 to 2,258 s each on 8 vCPUs (AMD EPYC, Intel Xeon).", "r²SCAN+rVV10 relaxation, 4 runs (62 atoms): 74 to 185 s each on 8 vCPUs (AMD EPYC, Intel Xeon).", "r²SCAN+rVV10 single point, 2 runs (62 atoms): 486 to 490 s each on 16 vCPUs (AMD EPYC, Intel Xeon).", "rev-vdW-DF2 and RPBE single points (62 atoms): 233 s on 8 vCPUs (Intel Xeon).", "run in the DFT code that needed more memory, 2 runs: 594 to 2,282 s each on 8 vCPUs (AMD EPYC, Intel Xeon).", "HSE06 single point (62 atoms): 1,167 s on 16 vCPUs (Intel Xeon).", "ωB97M-V single point (62 atoms): 3,452 s on 16 vCPUs (AMD EPYC)."]}